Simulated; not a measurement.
{"formula": "Tl2InNpI6", "space_group": "R3", "property": "band gap", "method": {"name": "HSE06, without phonons or spin–orbit coupling", "program": "dft", "known_error": "We have no test on such magnets, and in our tests on four magnetic dioxides of actinides HSE06 missed the measured gap by 0.3 eV on average."}, "notes": ["The least direct gap is taken within one spin.", "Spin–orbit coupling, which is left out, splits a partly filled f shell, and may change this gap markedly.", "Coordinates of k are in the reciprocal axes of the conventional cell.", "The remaining notes are on the crystal's structure and ground state.", "A partly filled 5f shell has several states in r²SCAN, and a calculation can end in one that is up to 0.1 eV per atom above the lowest, with another gap and another ranking of the magnetic orders.", "The ground state's moments on neptunium are the spins alone, without the orbital moments that spin–orbit coupling brings. The real moments on neptunium, and their order, may be quite different, or they may vanish.", "r²SCAN puts the filled 5f levels of neptunium too high and the empty ones too low, so the real gap may be much wider than r²SCAN's, as it was by 1.5 to 2 eV in our tests of three dioxides.", "r²SCAN+rVV10 can choose the wrong magnetic order, or give one to a crystal that really has none."], "caution": "The crystal's structure or ground state is in some doubt; see the notes after the results.", "values": {"band_gap_eV": 2.82, "gap_type": "indirect", "valence_top_at": "zone-boundary point k = (0, 0, 1.5)", "conduction_bottom_at": "zone-boundary point k = (0.5, 0, 0.5)", "least_direct_gap_eV": 2.95, "least_direct_gap_at": "zone-boundary point k = (0, 0, 1.5)", "band_gap_with_spin_orbit_eV": null}, "structure": {"cell": {"a": 8.593, "c": 21.483}, "sites": [["Tl", "3a", 0, 0, 0], ["Tl", "3a", 0, 0, 0.4805], ["In", "3a", 0, 0, 0.1992], ["Np", "3a", 0, 0, 0.6875], ["I", "9b", 0.0127, 0.3947, 0.4352], ["I", "9b", 0.0492, 0.6702, 0.2639]], "relaxed_in": "r²SCAN+rVV10", "starting_structure": "a calculated one from the Alexandria database"}, "ground_state": {"method": "r²SCAN+rVV10", "program": "dft", "energy_above_hull_meV_per_atom": null, "band_gap_eV": 1.65, "band_gap_with_spin_orbit_eV": 1.67, "magnetic_order": "ferromagnetic", "kind_of_order_is_decided_in_this_method": false}, "notes_on_the_results": {"notes": ["Both edges belong to the majority spin.", "HSE06 with spin–orbit coupling isn't set up here for magnets. The change that the coupling makes in r²SCAN+rVV10 would leave a gap of 2.84 eV, but what it does to this partly filled shell there needn't hold in HSE06.", "The remaining notes are on the crystal's structure and ground state.", "The magnetic order is undecided, since the lowest states are too close to rank with confidence.", "The magnetic order is in doubt, since the runs that ranked the orders may have filled the orbitals differently.", "Two rougher runs on one structure, from the same starting spins, ended 60 meV per atom apart, probably in different states of the electrons, so the differences between the crystal's magnetic orders are in doubt."]}, "run_times": {"this_property": ["HSE06 single point with band energies, 2 runs (10 atoms, 16 k-points, bands at 3 k-points, spin-polarised): 4.2 to 8.1 min each on 16 vCPUs (Intel Xeon).", "PBEsol+U single point, 2 runs (10 atoms, 9 k-points, spin-polarised): 28 to 63 s each on 4 vCPUs (Intel Xeon).", "PBEsol+U search for the lowest filling of the orbitals (10 atoms, 9 k-points, spin-polarised, light settings): 57 s on 4 vCPUs (Intel Xeon).", "Together these used 3.4 vCPU-hours."]}}